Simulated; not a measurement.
{"material": "amorphous SiO₂/largely crystalline HfO₂ with an oxide layer of 75% Ag and 25% B", "family": "dipole layers between amorphous silica and largely crystalline hafnia", "design": {"dopant": "B", "codopant": "Ag", "share": 75}, "added_cations_1e14_per_cm2": {"Ag": 5.44, "B": 1.81}, "method": "Learned potentials made this structure. NEP89 quenched the two films, and PET-MAD relaxed them, and then, with every mass set to 25 u, melted the middle of the stack at 5000 K, held it at 3200 K for 4.5 ps, cooled it to 1400 K in 9 ps and then to 100 K, and relaxed it. r²SCAN at 500 eV (PAW, Γ point, dipole correction) then relaxed it for up to 12 steps, towards 0.12 eV/Å. Atoms tagged 0 stayed where the potentials put them, and those tagged 2 moved as one body. The undoped stacks' and crystalline oxides' values were calculated beforehand in the DFT code, with the same PAW files. A threshold shift is the vacuum step of a blank, which is the same stack with a layer of HfO₂, less this stack's.", "check_against_measurements": "This method missed its check: for six elements, differences between mean shifts were 0.32 V off, where 0.25 was allowed and predicting no change gives 0.44. That supports a large change's direction, and not its size. The other quantities are unchecked. No measured shift was compared for Ag. No measured shift was compared for B.", "limits": "There is no silicon channel, gate metal or fixed charge, and the layer was put at the interface by hand. The potentials have no explicit long-range electrostatics. PET-MAD's energies favour large dipoles more than r²SCAN's do, so it probably exaggerates differences between layers. The slab's free faces can set its gap. The melt's height is fixed by an assumed volume for each oxide, which the added thickness mostly repeats.", "note": "This is one small glass. Its step scatters from glass to glass by 0.6 to 1.2 V, depending on the layer, so only the mean of many is a prediction. A state's shares are as the DFT code divides it among the atoms, and another division would give other shares.", "zero_of_the_shifts": "The blank only adds HfO₂ to HfO₂, which should shift nothing, yet its vacuum step lies 0.26 ± 0.05 V from that of the stack with no layer, for an unknown cause. So the zero of these shifts is unsure by about that much, and those from the blank were mostly more negative than the measured ones.", "threshold_shift_of_all_cells_V": {"mean": -0.777, "standard_error": 0.094, "cells": 124, "mean_from_the_stack_with_no_layer": -0.51}, "r2SCAN": {"vacuum_step_hafnia_less_silica_eV": -0.556, "slab_gap_eV": 2.369, "highest_filled_state_shares": {"O": 0.41, "Si": 0.02, "Hf": 0.01, "Ag": 0.56, "B": 0.0}, "lowest_empty_state_shares": {"O": 0.39, "Si": 0.04, "Hf": 0.07, "Ag": 0.49, "B": 0.0}, "threshold_shift_V": -0.964, "largest_force_left_eV_per_angstrom": 0.038, "dopants": {"Ag": {"effective_coordination_number": 2.9, "oxygen_bond_angstrom": 2.268, "share_of_its_oxygens_on_Si": 0.71, "share_of_its_oxygens_on_Hf": 0.59}, "B": {"effective_coordination_number": 2.97, "oxygen_bond_angstrom": 1.375, "share_of_its_oxygens_on_Si": 0.33, "share_of_its_oxygens_on_Hf": 0.67}}, "Si_O_Si_bridges": 39, "oxygens_on_one_Si": 17, "O_O_bonds": 0}, "structure_from_the_learned_potentials": {"cell_angstrom": [10.5, 10.5, 29.0], "elements": "O Si O Si O O O Si O O Si Si O O Si Si O Si O Si O O O O O O Si O O Si Si O Si O O O O O O O O O Si O Si Si Si Si O O O O O O O O Si Si O O O O Si Si O O Si O O O O Si O O Hf O Hf O O O O O O O Hf Hf O Hf O O O O O O O O O O O Hf O Hf O O O Hf Hf O Hf O Hf O O O O Hf O O O O O Hf Hf Hf O Hf O Hf O O O O O Hf Hf O Hf Hf Hf O Hf O Hf O Ag B O O O O B Ag Ag O O Ag Ag Ag", "tags": "10011010111001110001011000111001110010000001100101111000100010110011111012112111111111122212211122222221211122212221212122211111222121122221112211111111111111", "positions_angstrom": [[1.007, 1.368, 15.753], [8.084, 5.656, 6.789], [2.458, 1.23, 7.985], [10.232, 3.398, 11.757], [4.268, 6.516, 10.143], [4.621, 7.228, 5.694], [2.514, 3.474, 9.922], [8.967, 0.831, 7.373], [3.72, 8.197, 12.169], [6.27, 8.764, 11.098], [2.776, 3.806, 11.486], [7.81, 8.662, 6.99], [7.625, 8.585, 8.623], [8.127, 5.777, 10.914], [3.281, 6.817, 11.436], [6.409, 9.007, 9.59], [8.011, 5.58, 8.417], [2.859, 3.557, 5.956], [8.404, 7.239, 6.462], [8.167, 9.308, 14.552], [5.014, 1.647, 7.431], [5.76, 0.917, 12.171], [9.163, 4.186, 12.738], [6.356, 9.006, 6.358], [0.539, 3.223, 8.153], [4.599, 8.04, 8.157], [5.599, 2.364, 11.494], [9.866, 4.093, 10.285], [6.729, 10.066, 14.354], [5.016, 5.669, 6.108], [3.93, 6.607, 8.583], [9.809, 1.841, 12.107], [1.222, 7.396, 9.409], [3.171, 5.308, 12.042], [9.648, 1.973, 6.424], [4.716, 5.544, 7.686], [1.409, 0.936, 10.289], [10.43, 6.488, 9.141], [6.643, 5.344, 6.024], [5.637, 10.237, 8.947], [2.336, 6.854, 8.341], [2.965, 3.714, 7.567], [6.07, 1.26, 8.578], [6.73, 3.52, 11.957], [3.343, 7.682, 16.236], [10.417, 3.417, 6.634], [4.815, 8.59, 6.628], [10.153, 0.268, 12.484], [9.85, 0.458, 8.667], [9.925, 9.923, 11.119], [1.114, 10.495, 13.142], [1.298, 3.537, 12.163], [1.766, 7.121, 10.898], [3.967, 4.629, 5.361], [7.546, 1.38, 7.931], [0.984, 8.976, 9.233], [0.118, 2.613, 16.323], [3.644, 0.997, 6.843], [3.87, 9.921, 6.413], [9.304, 4.615, 6.404], [4.09, 2.908, 11.857], [1.226, 3.705, 5.652], [9.163, 5.488, 9.66], [7.738, 4.82, 12.2], [8.76, 9.914, 6.585], [3.258, 1.998, 5.596], [0.333, 10.373, 9.803], [3.817, 10.378, 14.117], [5.869, 2.204, 9.872], [7.101, 5.745, 13.341], [8.567, 9.167, 16.095], [2.073, 2.758, 8.519], [6.766, 2.201, 17.798], [3.225, 9.07, 21.817], [8.279, 3.416, 17.915], [10.314, 10.066, 18.001], [1.473, 7.956, 22.103], [4.682, 8.559, 16.315], [2.012, 8.67, 15.926], [1.418, 2.611, 20.033], [5.828, 7.7, 13.641], [6.753, 7.64, 18.128], [0.868, 3.99, 16.006], [1.48, 7.663, 19.954], [3.332, 1.188, 19.5], [3.409, 6.272, 19.578], [4.98, 2.374, 20.029], [10.223, 0.043, 23.206], [8.472, 4.14, 23.632], [4.971, 4.14, 23.639], [3.032, 7.428, 17.891], [8.475, 1.334, 23.581], [1.475, 9.394, 23.63], [7.088, 4.983, 17.532], [2.842, 2.978, 18.306], [9.157, 10.298, 13.681], [10.222, 9.07, 21.816], [8.472, 9.392, 23.632], [4.972, 6.583, 23.582], [3.224, 5.29, 23.208], [10.22, 1.293, 21.621], [3.225, 0.039, 23.208], [1.47, 6.584, 23.575], [8.425, 2.439, 19.863], [1.469, 1.336, 23.578], [10.177, 1.03, 19.493], [10.257, 6.35, 19.548], [10.303, 7.501, 17.893], [6.723, 0.041, 23.208], [3.225, 3.82, 21.817], [8.471, 2.704, 22.106], [8.619, 7.59, 19.904], [6.719, 3.821, 21.818], [3.225, 1.293, 21.626], [4.973, 9.391, 23.635], [2.042, 10.417, 14.854], [6.718, 6.544, 21.626], [4.956, 10.443, 19.733], [6.72, 9.072, 21.816], [1.499, 0.037, 19.799], [10.222, 6.542, 21.622], [8.472, 7.956, 22.106], [6.721, 5.289, 23.21], [1.503, 9.052, 18.37], [8.794, 5.015, 19.308], [8.468, 8.97, 18.112], [1.676, 4.928, 19.296], [5.065, 8.99, 18.272], [1.476, 4.142, 23.632], [3.224, 6.543, 21.624], [4.976, 1.334, 23.584], [3.196, 10.186, 17.985], [8.474, 6.581, 23.576], [5.261, 9.521, 12.982], [6.898, 6.062, 19.284], [10.224, 3.818, 21.816], [4.973, 7.953, 22.107], [1.474, 2.704, 22.104], [10.224, 5.29, 23.205], [3.498, 6.281, 15.496], [6.654, 1.105, 19.507], [4.75, 7.802, 19.947], [4.972, 2.703, 22.108], [6.721, 1.295, 21.624], [8.029, 2.214, 14.034], [1.944, 3.552, 19.152], [8.181, 7.82, 13.86], [8.47, 10.401, 19.645], [10.294, 2.43, 17.969], [6.695, 10.119, 17.946], [7.02, 7.111, 13.604], [3.064, 4.422, 16.587], [0.19, 5.864, 16.573], [5.035, 5.272, 19.386], [9.002, 2.82, 15.986], [6.507, 0.97, 15.994], [2.817, 10.044, 11.232], [5.527, 5.634, 16.198]]}, "structure_after_r2SCAN": {"cell_angstrom": [10.5, 10.5, 29.0], "elements": "O Si O Si O O O Si O O Si Si O O Si Si O Si O Si O O O O O O Si O O Si Si O Si O O O O O O O O O Si O Si Si Si Si O O O O O O O O Si Si O O O O Si Si O O Si O O O O Si O O Hf O Hf O O O O O O O Hf Hf O Hf O O O O O O O O O O O Hf O Hf O O O Hf Hf O Hf O Hf O O O O Hf O O O O O Hf Hf Hf O Hf O Hf O O O O O Hf Hf O Hf Hf Hf O Hf O Hf O Ag B O O O O B Ag Ag O O Ag Ag Ag", "tags": "10011010111001110001011000111001110010000001100101111000100010110011111012112111111111122212211122222221211122212221212122211111222121122221112211111111111111", "positions_angstrom": [[1.077, 1.431, 15.508], [8.084, 5.656, 6.789], [2.458, 1.23, 7.985], [10.26, 3.411, 11.705], [4.266, 6.512, 10.138], [4.621, 7.228, 5.694], [2.538, 3.443, 9.921], [8.967, 0.831, 7.373], [3.699, 8.182, 12.159], [6.241, 8.737, 11.068], [2.806, 3.783, 11.484], [7.81, 8.662, 6.99], [7.625, 8.585, 8.623], [8.141, 5.79, 10.907], [3.279, 6.794, 11.435], [6.382, 8.984, 9.563], [8.011, 5.58, 8.417], [2.859, 3.557, 5.956], [8.404, 7.239, 6.462], [8.176, 9.32, 14.384], [5.014, 1.647, 7.431], [5.842, 0.914, 12.138], [9.208, 4.189, 12.697], [6.356, 9.006, 6.358], [0.539, 3.223, 8.153], [4.599, 8.04, 8.157], [5.634, 2.358, 11.48], [9.88, 4.11, 10.243], [6.686, 9.985, 14.311], [5.016, 5.669, 6.108], [3.93, 6.607, 8.583], [9.84, 1.856, 11.979], [1.222, 7.394, 9.408], [3.196, 5.283, 12.027], [9.648, 1.973, 6.424], [4.716, 5.544, 7.686], [1.42, 0.901, 10.293], [10.43, 6.488, 9.141], [6.643, 5.344, 6.024], [5.637, 10.237, 8.947], [2.336, 6.854, 8.341], [2.965, 3.714, 7.567], [6.07, 1.26, 8.578], [6.758, 3.525, 11.928], [3.396, 7.645, 15.963], [10.417, 3.417, 6.634], [4.815, 8.59, 6.628], [10.116, 0.289, 12.386], [9.85, 0.458, 8.667], [9.869, 9.914, 11.049], [1.04, 10.41, 13.059], [1.319, 3.536, 12.136], [1.765, 7.088, 10.89], [3.967, 4.629, 5.361], [7.546, 1.38, 7.931], [0.984, 8.976, 9.233], [0.218, 2.701, 16.048], [3.644, 0.997, 6.843], [3.87, 9.921, 6.413], [9.304, 4.615, 6.404], [4.123, 2.889, 11.854], [1.226, 3.705, 5.652], [9.164, 5.501, 9.652], [7.779, 4.809, 12.181], [8.76, 9.914, 6.585], [3.258, 1.998, 5.596], [0.329, 10.363, 9.786], [3.797, 10.439, 13.932], [5.873, 2.219, 9.854], [7.177, 5.723, 13.348], [8.713, 9.141, 15.862], [2.073, 2.758, 8.519], [6.864, 2.227, 17.512], [3.354, 9.05, 21.5], [8.377, 3.453, 17.626], [10.439, 10.097, 17.707], [1.602, 7.936, 21.786], [4.74, 8.522, 16.01], [2.053, 8.629, 15.704], [1.56, 2.598, 19.711], [5.836, 7.633, 13.525], [6.871, 7.649, 17.807], [0.992, 4.047, 15.68], [1.6, 7.643, 19.656], [3.445, 1.18, 19.178], [3.533, 6.238, 19.275], [5.093, 2.356, 19.71], [10.353, 0.023, 22.889], [8.602, 4.12, 23.315], [5.1, 4.12, 23.322], [3.137, 7.402, 17.612], [8.604, 1.314, 23.264], [1.605, 9.374, 23.312], [7.194, 5.014, 17.223], [2.95, 2.966, 17.959], [9.032, 10.424, 13.525], [10.352, 9.05, 21.499], [8.601, 9.372, 23.314], [5.102, 6.563, 23.265], [3.354, 5.27, 22.891], [10.35, 1.273, 21.304], [3.354, 0.019, 22.891], [1.599, 6.564, 23.258], [8.541, 2.442, 19.551], [1.598, 1.316, 23.261], [10.306, 1.054, 19.18], [10.381, 6.339, 19.235], [10.431, 7.522, 17.611], [6.853, 0.021, 22.891], [3.355, 3.8, 21.5], [8.601, 2.685, 21.789], [8.739, 7.593, 19.598], [6.848, 3.801, 21.501], [3.354, 1.273, 21.309], [5.103, 9.371, 23.318], [2.054, 10.409, 14.719], [6.847, 6.524, 21.309], [5.056, 10.424, 19.403], [6.85, 9.052, 21.499], [1.624, 0.027, 19.504], [10.352, 6.522, 21.304], [8.601, 7.936, 21.788], [6.851, 5.269, 22.893], [1.61, 9.049, 18.088], [8.896, 5.033, 19.011], [8.59, 8.977, 17.865], [1.792, 4.91, 18.969], [5.188, 8.972, 17.956], [1.605, 4.122, 23.314], [3.354, 6.524, 21.307], [5.106, 1.314, 23.267], [3.293, 10.205, 17.638], [8.604, 6.561, 23.258], [5.275, 9.494, 12.922], [6.999, 6.082, 18.976], [10.354, 3.798, 21.499], [5.102, 7.933, 21.79], [1.604, 2.684, 21.787], [10.353, 5.27, 22.888], [3.494, 6.266, 15.184], [6.768, 1.101, 19.199], [4.892, 7.77, 19.622], [5.102, 2.683, 21.791], [6.851, 1.275, 21.307], [7.959, 2.202, 13.887], [2.06, 3.542, 18.815], [8.197, 7.876, 13.612], [8.599, 10.416, 19.359], [10.424, 2.507, 17.688], [6.818, 10.114, 17.66], [7.054, 7.108, 13.48], [3.254, 4.374, 16.263], [0.364, 5.922, 16.262], [5.155, 5.248, 19.083], [9.106, 2.889, 15.714], [6.352, 1.045, 15.771], [2.804, 9.994, 11.21], [5.66, 5.681, 15.814]]}, "run_times": ["melt and quench of 2 cells with the learned potential PET-MAD, 64 runs (158 atoms): 3,214 to 6,331 s each on 4 vCPUs (AMD EPYC, Intel Xeon).", "r²SCAN relaxation, 126 runs (158 atoms): 135 to 856 s each on 16 vCPUs (AMD EPYC, Intel Xeon).", "HSE06 single point, 4 runs (158 atoms): 378 to 540 s each on 16 vCPUs (AMD EPYC)."]}